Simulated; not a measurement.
{"formula": "CaCo2As2", "space_group": "I4/mmm", "property": "surface energy and work function", "of": {"face": "(1 0 3)", "termination": "Co, with As at 0.41 Å beneath it as cut"}, "method": {"name": "r²SCAN on a slab", "program": "dft", "known_error": "In our r²SCAN tests on four faces of Fe and Ni, work functions were 0.25 to 1.0 eV too low, and Fe's mean surface energy matched measurement; other magnets' are untested."}, "notes": ["Those differ slightly, which adds to the error of any difference between the runs, and can by itself fail a check.", "The surface stress is rough: in our test on one face of a metal, it went from 0.8 to 1.9 N/m with the mesh and the thickness.", "The moments are sizes, for each element's outermost atoms, however deep those lie. Each is within a sphere whose radius is about 0.4 of its atom's shortest bond, so a change in that bond at the face changes the value by that alone.", "The cut breaks 12.7 Ca–As (3.15 Å), 6.4 Co–As (2.31 Å), 6.4 Co–Co (2.83 Å) and 3.2 As–As (2.75 Å) bonds per nm², for the two new faces together.", "The slab is bare and stoichiometric. A learned potential (PET-OMat) chose its cut and starting positions, from which r²SCAN relaxed it. A reconstruction may have been missed, and no other thickness was tried.", "The remaining notes are on the crystal's structure and ground state.", "r²SCAN puts the magnetic metals Cr, Fe and Co too low in energy beside many of their compounds, so one that has been made can seem unstable, most of all where that element is among its competing phases.", "r²SCAN can give a metal moments that are too large, or that the real one lacks, and can choose the wrong order."], "caution": "Some of these results are doubtful; see the notes after them.", "values": {"surface_energy_J_per_m2": 0.8, "work_function_eV": 4.03, "tensile_surface_stress_averaged_over_directions_N_per_m": 0.9, "outer_atoms_move_out_from_slab_middle_A": {"Co": -0.43}, "moment_within_spheres_of_topmost_atoms_μB": {"Co": 1.49}, "their_moment_within_spheres_in_the_crystal_μB": {"Co": 0.86}}, "structure": {"cell": {"a": 4.005, "c": 10.099}, "sites": [["Ca", "2a", 0, 0, 0], ["Co", "4d", 0, 0.5, 0.25], ["As", "4e", 0, 0, 0.3638]], "relaxed_in": "r²SCAN", "starting_structure": "a calculated one from the Materials Project", "slab": {"atoms": 20, "thickness_A": 10.3, "surface_cell": {"a": 4.01, "b": 8.1, "gamma": 104.3}}}, "ground_state": {"method": "r²SCAN", "program": "dft", "energy_above_hull_meV_per_atom": 1, "magnetic_order": "ferromagnetic"}, "notes_on_the_results": {"notes": ["The slab was started in the crystal's magnetic order, and no other was tried, but the spins of some Co atoms near a face turned over."]}, "run_times": {"this_property": ["The learned potential PET-OMat, first guess at the structure, which DFT may not use (5 atoms): 6 s on 4 vCPUs (Intel Xeon).", "The learned potential PET-OMat, screening and relaxations of candidate slabs, 3 runs (at most 96 atoms): from 40 s (1 face) to 1.9 min (12 faces) on 16 vCPUs (AMD EPYC), summing to 3.2 min.", "r²SCAN relaxation in a fixed cell, 2 runs (spin-polarised, cell with vacuum): 6.5 min (15 atoms, 81 k-points, 9 steps) and 23 min (20 atoms, 45 k-points, 5 steps) on 16 vCPUs (AMD EPYC).", "r²SCAN single point, 8 runs (spin-polarised): from 28 s (5 atoms, 3,528 k-points) to 2.6 min (30 atoms, 100 k-points, cell with vacuum) on 16 vCPUs (AMD EPYC), summing to 11 min.", "r²SCAN single point, 2 runs (5 atoms, 2,548 k-points, spin-polarised): 75 s to 2.4 min each on 4 vCPUs (AMD EPYC).", "r²SCAN relaxation in a fixed cell, 3 runs (spin-polarised, cell with vacuum): from 50 s (15 atoms, 81 k-points, 9 steps) to 2.3 min (30 atoms, 36 k-points, 6 steps) on 16 vCPUs (AMD EPYC), summing to 4.9 min.", "Together these used 13 vCPU-hours.", "These runs were for 5 cuts of its faces together."]}}